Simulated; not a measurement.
{"formula": "Tl2CdI2F2", "space_group": "I4/mmm", "property": "electric field gradients and quadrupole couplings", "method": {"name": "r²SCAN+rVV10", "program": "dft", "known_error": "In our tests on 74 crystals, 83 quadrupole couplings of various elements lay typically 10% from the measured ones, and within 25% four times in five, though small ones can be far off."}, "notes": ["The gradients are for atoms at rest. Vzz is the tensor's principal value of largest size. A coupling is the size of eQVzz/h, for the isotope's tabulated quadrupole moment Q (Stone, IAEA, INDC(NDS)-0833, 2021).", "Spin–orbit coupling is left out, which can move the gradients at and beside Tl and I. In our tests it moved some heavy elements' by next to nothing, and Bi's in Bi₂Se₃ by over half.", "We haven't compared a gradient at Tl with measurement, so the known error doesn't cover it.", "The remaining notes are on the crystal's structure and ground state.", "Without spin–orbit coupling, the gap in r²SCAN+rVV10 of a halide of Tl or Pb is typically about 10% too narrow.", "With spin–orbit coupling a gap in r²SCAN+rVV10 is usually too narrow, so it needn't be nearer the real one than the gap without."], "structure": {"cell": {"a": 4.663, "c": 16.921}, "sites": [["Tl", "4e", 0, 0, 0.3907], ["Cd", "2a", 0, 0, 0], ["I", "4e", 0, 0, 0.1698], ["F", "4c", 0, 0.5, 0]], "relaxed_in": "r²SCAN+rVV10", "starting_structure": "a calculated one from the Alexandria database"}, "values": {"sites": {"Tl": {"Vzz_1e21_V_per_m2": 9.31, "asymmetry": 0.0}, "Cd": {"Vzz_1e21_V_per_m2": -4.11, "asymmetry": 0.0}, "I": {"Vzz_1e21_V_per_m2": 22.7, "asymmetry": 0.0, "Vzz_axis": "along c (towards a neighbouring Cd)", "isotope": "127I", "quadrupole_coupling_size_MHz": 377, "highest_NQR_line_MHz": 113}, "F": {"Vzz_1e21_V_per_m2": 7.05, "asymmetry": 0.28}}}, "ground_state": {"method": "r²SCAN+rVV10", "program": "dft", "energy_above_hull_meV_per_atom": 45, "magnetic_order": "none"}, "notes_on_the_results": {"notes": ["By Löwdin's projections, I's p orbital along the axis of Vzz holds 1.72 electrons, and the two across it 1.78 each on average. These counts move charge from anions to cations, so they compare only between sites with like neighbours, and to about 0.03 electron. In our tests an imbalance of under 0.2 electron followed the gradient poorly."]}, "run_times": {"this_property": ["r²SCAN+rVV10 single point with electric field gradients (7 atoms, 243 k-points): 6 s on 4 vCPUs (AMD EPYC).", "r²SCAN+rVV10 single point (7 atoms, 243 k-points): 8 s on 4 vCPUs (AMD EPYC).", "Together these used 56 vCPU-seconds."]}}